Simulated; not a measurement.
{"formula": "Nd3BeCrS7", "space_group": "P6_3", "property": "relaxed structure and formation energy", "method": {"name": "r²SCAN", "program": "our DFT code", "known_error": "On compounds of trivalent lanthanides with 4f in the core in our tests, it missed measured volumes by 1.5% and five formation enthalpies by 0.1 eV per atom on average. Its competing phases and elements may have used one too. Put on one zero, their energies agreed within 0.13 meV per atom in nine of ten, but about one magnetic run in fifty ended in another state."}, "notes": ["A learned potential took the relaxation's first steps, and DFT finished it. No distortion of lower symmetry was looked for, except any that an order of spins or orbitals brings, so the crystal may be unstable against one.", "The hull is built from a list of measured and predicted phases of these elements, in the same method. Most of those were relaxed by a learned potential and then loosely by DFT, which in a few left the potential's cell as it was.", "A label such as S1 counts that element's sites, in the structure's order.", "Our list of phases has no other structure of this formula, so none was compared.", "Nd is calculated as trivalent, with its 4f electrons held in the core, so their moment and levels are left out. Its PAW file is pslibrary's, regenerated with an added f projector that was set by agreement with VASP.", "Holding 4f in the core leaves false steps in formation energy from one lanthanide to the next. The energy above the hull mostly cancels these steps. A frozen 4f shell overstates the lanthanides' contraction. In our r²SCAN tests against measured cells, insulators' volumes were typically 2% too large with Pr or Nd and 1 to 2% too small with Dy to Tm, against 0.5% too large with Y, La or Lu.", "r²SCAN can choose the wrong magnetic order, or give one to a crystal that really has none."], "caution": "Some of these results are doubtful; see the notes after them.", "values": {"formation_energy_eV_per_atom": -1.889, "energy_above_hull_meV_per_atom": 32, "band_gap_eV": 1.47, "gap_is_direct": true, "least_direct_gap_eV": 1.47, "density_g_per_cm3": 4.64, "volume_Å3_per_atom": 21.44, "magnetic_order_without_4f_moments": "antiferromagnetic", "kind_of_order_is_decided_in_this_method": true, "net_moment_without_4f_moments_μB_per_formula_unit": 0.0, "dimensions_of_bonding": 3, "is_polar": true, "nearest_neighbours_Å": {"Be–S": 2.1, "Cr–S": 2.41, "Nd–S": 2.76}, "neighbours": {"Nd": "7 S at 2.76 to 3.00 Å [1 more S at 3.78 Å]", "Be": "4 S (1 at 2.10 and 3 at 2.12 Å) [BeS₄ tetrahedron]", "Cr": "6 S (3 at 2.41 and 3 at 2.45 Å) and 2 Cr at 3.03 Å [CrS₆ octahedron, angles 84 to 95°]", "S1": "1 Be at 2.10 Å and 3 Nd at 2.80 Å", "S2": "2 Cr at 2.41 and 2.45 Å (77° apart) and 3 Nd (1 at 2.96, 1 at 2.99 and 1 at 3.00 Å)", "S3": "1 Be at 2.12 Å and 3 Nd (1 at 2.76, 1 at 2.86 and 1 at 2.98 Å)"}, "shortest_distances_of_other_pairs_Å": {"Nd–Be": 3.46, "Nd–Cr": 3.57}, "lowest_mixture_of_other_formulas": [{"formula": "Nd2S3", "space_group": "Pnma", "share_of_atoms": 0.417, "formation_energy_eV_per_atom": -2.39, "structure_is_from": "the Materials Project"}, {"formula": "NdCrS3", "space_group": "Pnma", "share_of_atoms": 0.417, "formation_energy_eV_per_atom": -1.731, "structure_is_from": "the Materials Project"}, {"formula": "BeS", "space_group": "F-43m", "share_of_atoms": 0.167, "formation_energy_eV_per_atom": -1.222, "structure_is_from": "the Materials Project"}], "energy_above_that_mixture_meV_per_atom": 32}, "structure": {"cell": {"a": 9.897, "c": 6.065}, "sites": [["Nd", "6c", 0.1518, 0.3926, 0], ["Be", "2b", "1/3", "2/3", 0.4134], ["Cr", "2a", 0, 0, 0.3169], ["S", "2b", "1/3", "2/3", 0.76], ["S", "6c", 0.0873, 0.22, 0.5725], ["S", "6c", 0.1056, 0.5823, 0.2858]], "relaxed_in": "r²SCAN", "before_relaxation": {"source": "a calculated one from the Materials Project", "space_group": "P6_3", "cell": {"a": 9.867, "c": 6.099}, "sites": [["Nd", "6c", 0.1537, 0.3929, 0], ["Be", "2b", "1/3", "2/3", 0.4147], ["Cr", "2a", 0, 0, 0.3173], ["S", "2b", "1/3", "2/3", 0.7596], ["S", "6c", 0.0885, 0.2206, 0.5736], ["S", "6c", 0.1044, 0.58, 0.2859]]}}, "notes_on_the_results": {"notes": ["Through its 7 S, Nd shares a face with 1 Cr, edges with 4 Nd, 1 Be and 1 Cr, and corners with 6 Nd, 2 Be and 1 Cr. Through its 4 S, Be shares edges with 3 Nd, and corners with 6 Nd. Through its 6 S, Cr shares faces with 3 Nd and 2 Cr, edges with 3 Nd, and corners with 3 Nd.", "The formation energy is relative to double hcp Nd, hcp Be, antiferromagnetic bcc Cr and orthorhombic S₈.", "The relaxed crystal is itself among the listed phases, one from the Materials Project, and the Materials Project or the COD lists a sample in its space group.", "The band gap is direct, at Γ.", "Without a U, the gap in r²SCAN of a compound with moments on an open d shell can be several times too narrow."]}, "run_times": {"relaxation_and_ground_state": ["The learned potential PET-OMat, first guess at the structure, which DFT may not use (24 atoms): 14 s on 4 vCPUs (Intel Xeon).", "Our DFT code, r²SCAN single point, 3 runs (24 atoms, 36 k-points): from 22 s (light settings) to 41 s (spin-polarised) on 4 vCPUs (AMD EPYC), summing to 1.7 min.", "Our DFT code, r²SCAN single point, 8 runs (spin-polarised): from 17 s (24 atoms, 4×4×4 k-mesh, light settings) to 59 s (48 atoms, 32 k-points, light settings) on 16 vCPUs (AMD EPYC), summing to 4.5 min.", "Our DFT code, r²SCAN relaxation, 4 runs (spin-polarised): from 26 s (24 atoms, 36 k-points, 5 steps) to 62 s (48 atoms, 12 k-points, 5 steps) on 16 vCPUs (AMD EPYC), summing to 2.7 min.", "Our DFT code, r²SCAN single point with band energies, 3 runs (24 atoms, 96 k-points, spin-polarised): from 26 s (bands at 9 k-points) to 70 s (bands at 59 k-points) on 16 vCPUs (AMD EPYC), summing to 2.1 min.", "Together these used 2.6 vCPU-hours."]}}